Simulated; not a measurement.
{"formula": "TiNiAl2", "space_group": "P4/mmm", "property": "electric field gradients and quadrupole couplings", "method": {"name": "r²SCAN", "program": "our DFT code", "known_error": "In our tests on 74 crystals, none a known magnet or with a U, 83 quadrupole couplings lay typically 10% from the measured ones, but small ones can be far off, and in four salts with nearly degenerate d orbitals Fe's Mössbauer splittings were mostly 1.6 to 3 times too large."}, "notes": ["The gradients are for atoms at rest. Vzz is the tensor's principal value of largest size. A coupling is the size of eQVzz/h, for the isotope's tabulated quadrupole moment Q (Stone, IAEA, INDC(NDS)-0833, 2021).", "The gradient at Ni is less sure than the known error says. In our repeats of gradients over 0.3 × 10²¹ V/m² that passed our other checks, our DFT code's and VASP's sizes differed by over a quarter at 17 of 48 sites of Ni and 12 of 44 of Ir, against 4% of all others.", "The gradients are those of the magnetic state, whose order, uneven filling of the orbitals or slight distortion can give a site a gradient or an asymmetry that the structure's symmetry forbids. Where it makes a site's atoms differ, the largest is given. An NQR line leaves out the hyperfine field of that order, which would split it."], "caution": "Some of these results are doubtful; see the notes after them.", "structure": {"cell": {"a": 3.845, "c": 3.789}, "sites": [["Ti", "1a", 0, 0, 0], ["Ni", "1c", 0.5, 0.5, 0], ["Al", "2e", 0, 0.5, 0.5]], "relaxed_in": "r²SCAN", "starting_structure": "a calculated one from the Alexandria database"}, "values": {"sites": {"Ti": {"Vzz_1e21_V_per_m2": 0.62, "asymmetry": 0.0, "isotope": "49Ti", "quadrupole_coupling_size_MHz": 3.68, "highest_NQR_line_MHz": 0.788}, "Ni": {"Vzz_1e21_V_per_m2": 0.32, "asymmetry": 0.0, "isotope": "61Ni", "quadrupole_coupling_size_MHz": 1.24, "highest_NQR_line_MHz": 0.621}, "Al": {"Vzz_1e21_V_per_m2": 1.78, "asymmetry": 0.1, "Vzz_axis": "at right angles to c", "isotope": "27Al", "quadrupole_coupling_size_MHz": 6.31, "highest_NQR_line_MHz": 1.89}}}, "ground_state": {"method": "r²SCAN", "program": "our DFT code", "energy_above_hull_meV_per_atom": 97, "magnetic_order": "antiferromagnetic"}, "notes_on_the_results": {"notes": ["Among the atoms of Al, Vzz lies along 2 different directions.", "By Löwdin's projections, Al's p orbital along the axis of Vzz holds 0.74 electrons, and the two across it 0.86 each on average. These counts move charge from anions to cations, so they compare only between sites with like neighbours, and to about 0.03 electron. In our tests an imbalance of under 0.2 electron followed the gradient poorly.", "At Ti and Ni, a coarser mesh of k-points may change the gradient by up to a quarter, or by 0.04 × 10²¹ V/m² where it is small.", "The remaining notes are on the crystal's structure and ground state.", "Another structure of this formula, one from Alexandria in space group P4/mmm too but with its atoms arranged differently, lies 83 meV per atom below the crystal.", "Only some starts reach its moments, and DFT often gives such a metal moments that the real one lacks, so this one's may not be real."]}, "run_times": {"this_property": ["Our DFT code, r²SCAN single point with electric field gradients, 2 runs (8 atoms, spin-polarised): 23 s (3,584 k-points) and 27 s (1,690 k-points) on 16 vCPUs (Intel Xeon).", "Our DFT code, r²SCAN single point (8 atoms, 1,960 k-points, spin-polarised): 31 s on 16 vCPUs (Intel Xeon).", "Together these used 22 vCPU-minutes."]}}